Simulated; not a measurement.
{"formula": "Lu2Ni3B6", "space_group": "Cmmm", "property": "surface energy and work function", "of": {"face": "(0 1 0)", "terminations": ["Lu, with Lu at 0.45 Å beneath it as cut", "2 B, with Ni3B2 at 1.29 Å beneath it as cut"]}, "method": {"name": "r²SCAN on a slab", "program": "dft", "known_error": "In our r²SCAN tests on four faces of Fe and Ni, work functions were 0.25 to 1.0 eV too low, and Fe's mean surface energy matched measurement; other magnets' are untested."}, "notes": ["The slab was started in the crystal's magnetic order, and no other was tried at the face.", "The surface stress is rough: in our test on one face of a metal, it went from 0.8 to 1.9 N/m with the mesh and the thickness.", "The cut breaks 46.4 Lu–B (2.68 to 2.72 Å), 23.2 Lu–Ni (2.83 to 2.92 Å) and 7.7 B–B (1.73 Å) bonds per nm², for the two new faces together.", "The slab's two sides differ, so its energy and stress are their means, and any pair of numbers is in the order of the terminations.", "The slab is bare and stoichiometric. A learned potential (PET-OMat) chose its cut and starting positions, from which r²SCAN relaxed it, with its middle held. A reconstruction may have been missed, and no other thickness was tried."], "caution": "The crystal's structure or ground state is in some doubt; see the notes after the results.", "values": {"mean_surface_energy_J_per_m2": 2.81, "work_function_eV": [2.89, 5.15], "mean_tensile_surface_stress_averaged_over_directions_N_per_m": -1.9, "outer_atoms_move_out_from_slab_middle_A": [{"Lu": -0.21}, {"B": -0.44}]}, "structure": {"cell": {"a": 7.598, "b": 8.557, "c": 3.401}, "sites": [["Lu", "4i", 0, 0.2239, 0], ["Ni", "2c", 0.5, 0, 0.5], ["Ni", "4g", 0.2737, 0, 0], ["B", "4h", 0.1125, 0, 0.5], ["B", "8q", 0.2331, 0.3497, 0.5]], "relaxed_in": "r²SCAN", "starting_structure": "a measured one from the Crystallography Open Database", "slab": {"atoms": 33, "thickness_A": 12.8, "surface_cell": {"a": 3.4, "b": 7.6, "gamma": 90.0}}}, "ground_state": {"method": "r²SCAN", "program": "dft", "energy_above_hull_meV_per_atom": 0, "magnetic_order": "ferromagnetic", "kind_of_order_is_decided_in_this_method": false}, "notes_on_the_results": {"notes": ["The remaining notes are on the crystal's structure and ground state.", "The magnetic order is undecided, since the lowest states are too close to rank with confidence. DFT often gives a metal weak moments that the real one lacks, so this one's may not be real."]}, "run_times": {"this_property": ["The learned potential PET-OMat, first guess at the structure, which DFT may not use (11 atoms): 13 s on 4 vCPUs (AMD EPYC).", "The learned potential PET-OMat, screening and relaxations of candidate slabs, 3 runs (at most 96 atoms): from 65 s (1 face) to 2.7 min (13 faces) on 16 vCPUs, summing to 5.1 min.", "r²SCAN relaxation in a fixed cell, 4 runs (spin-polarised, cell with vacuum): from 49 s (22 atoms, 77 k-points, 6 steps) to 8.9 min (55 atoms, 35 k-points, 5 steps) on 16 vCPUs, summing to 15 min.", "r²SCAN single point, 9 runs: from 42 s (11 atoms, 2,048 k-points, spin-polarised) to 2.6 min (33 atoms, 128 k-points, spin-polarised, cell with vacuum) on 16 vCPUs, summing to 11 min.", "Together these used 8.2 vCPU-hours.", "These runs were for 3 cuts of its faces together."]}}